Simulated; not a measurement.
{"formula": "BaPdPt2Si2", "space_group": "P-3m1", "property": "orbital make-up of the electronic states", "method": {"name": "r²SCAN, with Löwdin's projections of the states", "program": "our DFT code", "known_error": "In our tests on 61 crystals, our DFT code and VASP agreed within 0.05 eV on a centre and 1 point on a share nine times in ten, but another choice of orbitals often changes a share by 10 to 60% of itself, and typically moves a centre by 0.1 eV, or by 0.3 for an early metal's d and 0.7 for a metal's p."}, "notes": ["Our DFT code projects the states on free atoms' orbitals, made orthogonal by Löwdin's method, and our own script averages over energy, so counts and shares are approximate.", "A shell's centre is the mean energy of the middle 80% of its filled states, over all its element's atoms, and its marks are the means around their 10% and 90% points. Its count includes its share of the bonds, so a formally empty shell has one too.", "Energies are from the Fermi level, and states are counted down to −12 eV, or −17 for Ba 5p and Si 3p. A shell may have gaps between its marks, so its centre is a mean and needn't be a level. Weight in a distant band can pull a mark far out, and the centre too.", "Densities of states are of both spins, and are converged to about 5%, except beside narrow peaks and in dips. Those at the Fermi level are averaged over about 0.1 eV, so beside a steep edge they take in its tail.", "The rest of the states lies in shells that aren't named, such as most elements' outer s, or in no orbital, as between the atoms. Most metals' empty p shells aren't projected on, so their neighbours' counts and shares take in part of that weight.", "The empty d shell of Ba is projected on for the shares, and not for the counts.", "The d shell of Ba is wide enough to take in part of the neighbours' states, so its weight at the Fermi level can be too high.", "These states are calculated without spin–orbit coupling, which would split Ba 5p and Pt 5d."], "values": {"filled_shells": {"Ba 5p": {"electrons_per_atom": 6.0, "centre_eV": -13.57, "lower_mark_eV": -13.9, "upper_mark_eV": -12.9}, "Pd 4d": {"electrons_per_atom": 9.3, "centre_eV": -3.45, "lower_mark_eV": -6.1, "upper_mark_eV": -1.8}, "Pt 5d": {"electrons_per_atom": 9.0, "centre_eV": -4.05, "lower_mark_eV": -6.2, "upper_mark_eV": -2.2}, "Si 3p": {"electrons_per_atom": 3.0, "centre_eV": -4.01, "lower_mark_eV": -7.3, "upper_mark_eV": -0.6}}, "states_at_the_fermi_level_per_eV_per_atom": 0.46, "mean_states_per_eV_per_atom_in_ranges_from_the_fermi_level": {"−1.5 to 0 eV": 0.42, "−0.3 to 0 eV": 0.44, "0 to 0.3 eV": 0.33, "0 to 1.5 eV": 0.41}, "shares_at_the_fermi_level_percent": {"Si 3p": 35, "Pt 5d": 20, "Ba 5d": 16, "Pd 4d": 10, "the rest": 18}, "states_at_the_fermi_level_per_eV_per_atom_of_its_element": {"Ba 5d": 0.45, "Pd 4d": 0.28, "Pt 5d": 0.28, "Si 3p": 0.49}}, "structure": {"cell": {"a": 4.211, "c": 7.69}, "sites": [["Ba", "1a", 0, 0, 0], ["Pd", "1b", 0, 0, 0.5], ["Pt", "2d", "1/3", "2/3", 0.3244], ["Si", "2d", "1/3", "2/3", 0.6606]], "relaxed_in": "r²SCAN", "starting_structure": "a calculated one from the Alexandria database"}, "ground_state": {"method": "r²SCAN", "program": "our DFT code", "energy_above_hull_meV_per_atom": 71, "magnetic_order": "none"}, "notes_on_the_results": {"notes": ["Within 1.5 eV of the Fermi level the density of states, per eV and atom and averaged over about 0.1 eV, is highest (0.59) at +0.70 eV. Within 1.5 eV of the Fermi level it is lowest (0.20) at +0.35 eV."]}, "run_times": {"this_property": ["Our DFT code, r²SCAN single point with density of states, 2 runs (6 atoms, 500 k-points, 2,916-point k-mesh for the density of states): 13 to 14 s each on 16 vCPUs (AMD EPYC).", "Of these, the runs added for the analysis of the shells (methods run: r²SCAN) used 3.5 vCPU-minutes.", "Of these, the runs added for the analysis of the Fermi level (methods run: r²SCAN) used 3.7 vCPU-minutes.", "A calculation may also rest on runs that weren't added for it."]}}